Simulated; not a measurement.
{"formula": "Zn8TeSe7", "space_group": "F-43m", "property": "Seebeck coefficient against doping and temperature", "of": {"carriers": "electrons"}, "method": {"name": "Boltzmann equation at a constant relaxation time, on HSE06's bands with spin–orbit coupling, as our own script fitted them to its levels and r²SCAN's", "program": "The DFT code and BoltzTraP2 26.3.1"}, "notes": ["BoltzTraP2 interpolated the bands from 42 k-points that symmetry leaves distinct, and misses further points near the edges by about 1 meV.", "Each mass is that of one parabolic band with as many electrons and the same conductivity or Seebeck coefficient.", "While one sign of carrier conducts, the coefficient depends on how the relaxation time changes with energy, and not on its length. The second set of values has scattering in proportion to the density of states, which in doped crystals missed measurements by more, nearly always falling short, and sometimes had the wrong sign.", "The highest power factor is sought among the dopings of 10¹⁷ to 10²¹ per cm³ that give the coefficient the carriers' own sign, and leave the Fermi level within 0.5 eV of the gap.", "Doping only moves the Fermi level in the static crystal's bands, which is crude at 10²¹ per cm³. Phonon drag and polarons are left out, and whether the crystal can be so doped or so heated isn't calculated.", "The remaining notes are on the crystal's structure and ground state.", "The gap in r²SCAN is typically 20 to 30% too narrow, by our tests.", "With spin–orbit coupling a gap in r²SCAN is usually too narrow, so it needn't be nearer the real one than the gap without."], "caution": "Some of these results are doubtful; see the notes after them.", "structure": {"cell": {"a": 11.449}, "sites": [["Zn", "16e", 0.1299, 0.1299, 0.1299], ["Zn", "16e", 0.6247, 0.6247, 0.6247], ["Te", "4a", 0, 0, 0], ["Se", "4b", 0.5, 0.5, 0.5], ["Se", "24g", 0.5005, 0.25, 0.25]], "relaxed_in": "r²SCAN", "starting_structure": "an ordered model of a disordered alloy, made by putting other elements into a structure from the Materials Project or the Crystallography Open Database and relaxing it with the learned potential PET-OMat"}, "values": {"net_doping_per_cm3": [1e+18, 1e+19, 1e+20, 1e+21], "seebeck_coefficient_microvolt_per_K": {"300 K": [-242, -87, -23, null], "600 K": [-332, -152, -46, null], "900 K": [-387, -200, -68, null]}, "seebeck_coefficient_with_scattering_by_density_of_states_microvolt_per_K": {"300 K": [-192, -54, -6, null], "600 K": [-277, -105, -14, null], "900 K": [-328, -145, -24, null]}, "conductivity_over_relaxation_time_1e18_per_ohm_m_s": {"300 K": [0.2, 1.8, 13, null], "600 K": [0.18, 1.7, 13, null], "900 K": [0.17, 1.6, 13, null]}, "fermi_level_above_the_conduction_band_bottom_eV": {"300 K": [0.0, 0.11, 0.46, null], "600 K": [-0.07, 0.09, 0.45, null], "900 K": [-0.15, 0.05, 0.44, null]}, "conductivity_mass_in_electron_masses": {"300 K": [0.14, 0.15, 0.21, null], "600 K": [0.15, 0.16, 0.21, null], "900 K": [0.16, 0.17, 0.22, null]}, "seebeck_mass_in_electron_masses": {"300 K": [0.14, 0.14, 0.16, null], "600 K": [0.14, 0.14, 0.17, null], "900 K": [0.15, 0.15, 0.17, null]}, "highest_power_factor_over_relaxation_time_1e10_W_per_m_K2_s": {"300 K": 1.5, "600 K": 4.1, "900 K": 7.3}, "doping_at_that_power_factor_per_cm3": {"300 K": 5e+18, "600 K": 1e+19, "900 K": 3e+19}, "seebeck_coefficient_at_that_power_factor_microvolt_per_K": {"300 K": -130, "600 K": -135, "900 K": -136}, "gap_of_these_bands_eV": 1.96}, "ground_state": {"method": "r²SCAN", "program": "dft", "energy_above_hull_meV_per_atom": 13, "magnetic_order": "none"}, "notes_on_the_results": {"notes": ["The bands are r²SCAN's, corrected by a fit to HSE06's own levels at 33 k-points. Near the edges the fit misses a point that is left out of it by about 1 meV, on average.", "The bands have a gap of 1.96 eV, against a gap of 1.44 eV in r²SCAN with spin–orbit coupling.", "Within 0.3 eV of their bottom, the conduction bands have minima at Γ (one valley).", "A null Seebeck coefficient at one doping is where the Fermi level would lie over 0.5 eV beyond the gap, which wasn't calculated."], "on_the_method": {"known_error": "In our only tests with gaps over 1 eV in r²SCAN, on three oxides and TiCoSb, whose gaps reach 2.2 eV, it fell short of all 14 measured coefficients, typically by a third."}}, "run_times": {"this_property": ["r²SCAN+SOC single point with band energies, 5 runs (16 atoms, 3×3×3 k-mesh): from 10 s (bands at 3 k-points) to 42 s (bands at 36 k-points) on 16 vCPUs (AMD EPYC), summing to 1.9 min.", "Gaussian-process model of a hybrid's correction to the bands, 3 runs: 2 s each on 4 vCPUs (AMD EPYC), summing to 6 s.", "HSE06+SOC single point with band energies, 3 runs (16 atoms, 2×2×2 k-mesh, light settings): from 2.6 min (bands at 9 k-points) to 3.2 min (bands at 12 k-points) on 32 vCPUs (AMD EPYC), summing to 8.9 min.", "BoltzTraP2, band interpolation and Boltzmann transport (16 atoms, 18 bands, 42 irreducible k-points): 6 s on 4 vCPUs (AMD EPYC).", "BoltzTraP2, band interpolation and search for valleys (16 atoms, 18 bands, 42 irreducible k-points): 5 s on 4 vCPUs (AMD EPYC).", "Together these used 5.3 vCPU-hours."]}}